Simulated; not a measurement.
{"molecule": "MoO(NH2)2", "what": "How diamidooxomolybdenum ionises, takes up an electron and breaks into ions, in the gas", "formula": "H4MoN2O", "ligands": {"NH2": "amido"}, "about": "Each species is calculated as one molecule in vacuum, in its lowest form found. Molecules are chosen to fill series, and some have never been made.", "series": ["The ions of MO(NH2)2, in the gas", "The ions of Mo(O)X2, in the gas", "The ions of MoOₙ(NH2)2, in the gas", "The ions of MoO(NH2)ₙ, in the gas", "Ions by the loss of O from MO(NH2)2, in the gas", "Ions by the loss of O from Mo(O)X2, in the gas", "Ions by the loss of O from MoO(NH2)ₙ, in the gas", "Ions by the loss of NH2 from MO(NH2)2, in the gas", "Ions by the loss of X from Mo(O)X2, in the gas", "Ions by the loss of NH2 from MoOₙ(NH2)2, in the gas"], "method": {"program": "PySCF 2.15.1, with density fitting. Our own code converges most of its orbitals, by direct minimisation, moves the atoms, and does some of its sums in a faster order.", "structures": "Relaxed in ωB97X-D3(BJ) and def2-TZVP (def2-SVP on C and H past 12 atoms), with core potentials beyond Kr, and with diffuse s and p functions for an anion. Differences of its forces gave the harmonic vibrations. Hirshfeld's charges and spins rest on spherical, spin-restricted Hartree–Fock atoms in their ground configurations, with fractional fillings.", "search": "A neutral's shapes, conformers and spins were searched with the learned potential OrbMol-v2, and then with DFT. Each ion was relaxed in its likely spins, first in def2-SVP, from the neutral's structure, from forms that the potential proposed and, with up to 8 atoms, from stretched and bent ones. It's the lowest form that any start reached, even if its bonds changed. Other isomers weren't searched for, and may lie lower.", "energies": "Differences of single points on those structures, with all electrons and scalar relativity (X2C), in x2c-TZVPPall with diffuse s, p and d functions (on H, x2c-TZVPall with a diffuse s). Each electronic state is the lowest found in ωB97X-D3(BJ), and the other methods start from it. Open shells are unrestricted, and so is a singlet where that was found to lower it. The main method is ωB97M-V, whose VV10 term is added after convergence, and B2GP-PLYP is a double hybrid. Each species has the spin that is lowest in ωB97M-V, unless all three other functionals put another lower. PBE0, and r²SCAN more so, tend to spread a hole or an extra electron too widely, which makes such ions too stable. An anion counts only if it holds its electron, in ωB97M-V and at its own structure, since the energy of one that doesn't depends on the basis.", "CCSD(T)": "On BHandHLYP's determinant of the same state, in x2c-QZVPPall with diffuse s to f functions (on H, x2c-TZVPPall with diffuse s and p). The empty orbitals are cut to the natural ones with fillings over about 10⁻⁴, and MP2 adds the rest. The valence is correlated, with the outer core of groups 1 to 12 and the filled d shell of groups 13 and 14. It isn't extrapolated to a complete basis.", "shared_terms": "Every method's value includes the same spin–orbit shift, from two-component X2C with Boettger's screening, in a split-valence basis, with 30% exact and 70% non-collinear Slater exchange, whose spin part is scaled where a transition metal's spin would otherwise change. In tests that scaling itself lowered a state by up to 0.14 eV (2% of an ionisation energy), and which states had it isn't recorded. The shift can also miss much of a degenerate level's lowering, which matters most in small radicals of heavy metals. Adiabatic values and thresholds are for 0 K, with the same unscaled zero-point energies. Vertical ones have none. An affinity is positive where the anion lies below the neutral.", "neutrals_whose_search_was_refined_in_PBE0-D3(BJ)_in_dft": ["NH2"]}, "checks_against_measurements": ["On 24 measured vertical ionisation energies of transition metals' compounds (d⁰ and d¹⁰ halides and oxides, metallocenes and two carbonyls), ωB97M-V is off by a mean of 0.22 eV (2.3%), which passes the limit of 5% that was set beforehand, as do its trends. It had no case like this one, so this counts as unchecked.", "On 23 measured adiabatic ionisation energies of transition metals' compounds (small oxides, carbonyls, Cp compounds and three monofluorides), ωB97M-V is off by a mean of 0.22 eV (2.9%), which passes the limit of 5% that was set beforehand, as do its trends. It had no case like this one, so this counts as unchecked.", "On 36 measured adiabatic electron affinities of transition metals' compounds (mostly oxides and carbonyls, with only two halides), ωB97M-V is off by a mean of 0.20 eV (9.8%), which passes the limit of 12% that was set beforehand, as do its trends. It had no case like this one, so this counts as unchecked.", "On 14 measured vertical detachment energies (two thirds of them of metal halides' closed-shell anions), ωB97M-V is off by a mean of 0.13 eV (2.7%), but that is too few to judge. It gave no value for 1 more. Its mean signed error is -2.0%, and its largest is 0.22 eV. Its differences between related molecules are 17% off, and 5 of the 5 that are clearly not zero have the right sign. The other methods' mean errors are PBE0-D3(BJ) 11.1% on 14, r²SCAN-D4 15.0% on 14, B2GP-PLYP-D3(BJ) 5.4% on 14, CCSD(T) 1.2% on 14.", "On 16 measured thresholds of dissociative ionisation (of halomethanes, three hydrides and three carbonyls), ωB97M-V is off by a mean of 0.25 eV (2.1%), which passes the limit of 3% that was set beforehand, as do its trends. It had no case like this one, so this counts as unchecked.", "Vertical affinities and the other thresholds have no check of their own."], "check_of_the_search": "120 of these molecules, of up to 25 atoms, were drawn at random and calculated again from other starts, with twice the search. Of 63 main-group ones, 59 kept their ionisation energies and adiabatic affinity within 0.05 eV (about 0.5% of an ionisation energy), and in 1 a value changed by over 0.2 eV or only one search found the ion. Of 57 with a transition metal, 54 kept their ionisation energies and adiabatic affinity within 0.05 eV (about 0.5% of an ionisation energy), and in none a value changed by over 0.2 eV or only one search found the ion.", "check_in_a_second_code": "Psi4 1.11 repeated ωB97M-V's single points for 56 small molecules drawn at random, from its own first guess and with no search for the electronic state. Of 99 adiabatic ionisation energies and affinities, 88 agree within 0.02 eV (about 0.2% of an ionisation energy, or 1% of an affinity), and 9 differ by over 0.1 eV. In 8 of those Psi4's total energies are the higher, as they would be if it stopped in a higher state. The median difference is 0.3 meV. ", "doubts": ["Some of these results are doubtful; see the notes after them."], "ionisation": {"vertical_ionisation_energy": {"eV": {"ωB97M-V": 7.18, "PBE0-D3(BJ)": 6.9, "r²SCAN-D4": 6.71, "B2GP-PLYP-D3(BJ)": 6.9, "CCSD(T)": 7.0}, "agreement": "They agree on its sign, and span 0.47 eV (7% of ωB97M-V's).", "of_which_eV": {"spin–orbit": 0.01}}, "adiabatic_ionisation_energy": {"eV": {"ωB97M-V": 7.13, "PBE0-D3(BJ)": 6.86, "r²SCAN-D4": 6.71, "B2GP-PLYP-D3(BJ)": 6.9, "CCSD(T)": 7.02}, "agreement": "They agree on its sign, and span 0.42 eV (6% of ωB97M-V's).", "of_which_eV": {"zero-point": 0.03, "spin–orbit": 0.01}}, "the_ion's_relaxation_from_the_neutral's_structure_in_ωB97M-V_eV": -0.08, "the_orbital_that_is_emptied_in_ωB97M-V": {"percent_on": {"Mo 4d": 70, "Mo 5s": 20, "N 2p": 4}, "rms_radius_Å": 1.4, "without_that_electron_it_is_a": "doublet"}}, "attachment": {"vertical_electron_affinity": {"eV": {"ωB97M-V": 0.06, "PBE0-D3(BJ)": 0.11, "r²SCAN-D4": 0.03, "B2GP-PLYP-D3(BJ)": 0.02, "CCSD(T)": 0.06}, "agreement": "They leave its sign open, as one is within 0.05 eV of zero, and span 0.09 eV (150% of ωB97M-V's).", "of_which_eV": {"spin–orbit": -0.01}}, "adiabatic_electron_affinity": {"eV": {"ωB97M-V": 0.91, "PBE0-D3(BJ)": 0.91, "r²SCAN-D4": 0.87, "B2GP-PLYP-D3(BJ)": 0.87, "CCSD(T)": 0.94}, "agreement": "They agree on its sign, and span 0.07 eV (8% of ωB97M-V's).", "of_which_eV": {"zero-point": 0.11, "spin–orbit": 0.0}}, "anion's_vertical_detachment_energy": {"eV": {"ωB97M-V": 1.1, "PBE0-D3(BJ)": 0.93, "r²SCAN-D4": 0.9, "B2GP-PLYP-D3(BJ)": 1.07, "CCSD(T)": 1.13}, "agreement": "They agree on its sign, and span 0.23 eV (21% of ωB97M-V's).", "of_which_eV": {"spin–orbit": 0.0}}, "the_ion's_relaxation_from_the_neutral's_structure_in_ωB97M-V_eV": -0.74, "the_extra_electron's_orbital_in_the_relaxed_anion_in_ωB97M-V": {"percent_on": {"Mo 4d": 63, "Mo 5s": 31}, "rms_radius_Å": 1.8, "without_that_electron_it_is_a": "triplet"}}, "breaking": {"a_threshold_is": "The least energy that an electron has to bring, for two parts at rest in their lowest forms. An ion can appear later than that, since no barrier or rate of breaking is calculated, and attachment happens only at the molecule's resonances, which aren't calculated either. A negative threshold means that the step gives out energy. To break a bond into neutrals or an ion pair, an electron usually has to excite the molecule first, which can take several eV more than the energy given. Only the breaks that are listed were calculated, and another, such as one within a ligand or the loss of H2 or HX, may need less.", "breaks": [{"parts": [{"species": "Mo(NH2)2", "name": "diamidomolybdenum", "spins": {"Mo(NH2)2": "quintet", "Mo(NH2)2⁺": "quartet", "Mo(NH2)2⁻": "quartet"}, "in_ωB97M-V_eV": {"adiabatic ionisation energy": 6.84, "adiabatic electron affinity": 0.54}}, {"species": "O", "name": "oxygen atom", "spins": {"O": "triplet", "O⁺": "quartet", "O⁻": "doublet"}, "in_ωB97M-V_eV": {"adiabatic ionisation energy": 13.79, "adiabatic electron affinity": 1.47}}], "thresholds": [{"bond dissociation energy at 0 K": "MoO(NH2)2 → Mo(NH2)2 + O", "eV": {"ωB97M-V": 6.53, "PBE0-D3(BJ)": 6.21, "r²SCAN-D4": 6.57, "B2GP-PLYP-D3(BJ)": 6.81, "CCSD(T)": 6.73}, "agreement": "They agree on its sign, and span 0.60 eV (9% of ωB97M-V's).", "of_which_eV": {"zero-point": -0.12, "spin–orbit": 0.01}}, {"dissociative ionisation": "e⁻ + MoO(NH2)2 → Mo(NH2)2⁺ + O + 2 e⁻", "eV": {"ωB97M-V": 13.36, "PBE0-D3(BJ)": 13.03, "r²SCAN-D4": 13.35, "B2GP-PLYP-D3(BJ)": 13.61, "CCSD(T)": 13.63}, "agreement": "They agree on its sign, and span 0.60 eV (4% of ωB97M-V's).", "of_which_eV": {"zero-point": -0.1, "spin–orbit": 0.01}, "dissociation_energy_of_MoO(NH2)2⁺_into_these_in_ωB97M-V_eV": 6.23}, {"dissociative ionisation": "e⁻ + MoO(NH2)2 → Mo(NH2)2 + O⁺ + 2 e⁻", "eV": {"ωB97M-V": 20.31, "PBE0-D3(BJ)": 20.04, "r²SCAN-D4": 20.25, "B2GP-PLYP-D3(BJ)": 20.46, "CCSD(T)": 20.23}, "agreement": "They agree on its sign, and span 0.42 eV (2% of ωB97M-V's).", "of_which_eV": {"zero-point": -0.12, "spin–orbit": 0.01}, "dissociation_energy_of_MoO(NH2)2⁺_into_these_in_ωB97M-V_eV": 13.18}, {"dissociative attachment": "e⁻ + MoO(NH2)2 → Mo(NH2)2⁻ + O", "eV": {"ωB97M-V": 5.98, "PBE0-D3(BJ)": 5.92, "r²SCAN-D4": 6.31, "B2GP-PLYP-D3(BJ)": 6.4, "CCSD(T)": 6.15}, "agreement": "They agree on its sign, and span 0.48 eV (8% of ωB97M-V's).", "of_which_eV": {"zero-point": -0.16, "spin–orbit": 0.01}, "dissociation_energy_of_MoO(NH2)2⁻_into_these_in_ωB97M-V_eV": 6.89}, {"dissociative attachment": "e⁻ + MoO(NH2)2 → Mo(NH2)2 + O⁻", "eV": {"ωB97M-V": 5.06, "PBE0-D3(BJ)": 4.85, "r²SCAN-D4": 5.08, "B2GP-PLYP-D3(BJ)": 5.44, "CCSD(T)": 5.34}, "agreement": "They agree on its sign, and span 0.59 eV (12% of ωB97M-V's).", "of_which_eV": {"zero-point": -0.12, "spin–orbit": 0.01}, "dissociation_energy_of_MoO(NH2)2⁻_into_these_in_ωB97M-V_eV": 5.97}, {"ion pair": "e⁻ + MoO(NH2)2 → Mo(NH2)2⁺ + O⁻ + e⁻", "eV": {"ωB97M-V": 11.89, "PBE0-D3(BJ)": 11.66, "r²SCAN-D4": 11.86, "B2GP-PLYP-D3(BJ)": 12.24, "CCSD(T)": 12.24}, "agreement": "They agree on its sign, and span 0.58 eV (5% of ωB97M-V's).", "of_which_eV": {"zero-point": -0.1, "spin–orbit": 0.01}}]}, {"parts": [{"species": "MoO(NH2)", "name": "amidooxomolybdenum", "spins": {"MoO(NH2)": "quartet", "MoO(NH2)⁺": "triplet", "MoO(NH2)⁻": "triplet"}, "in_ωB97M-V_eV": {"adiabatic ionisation energy": 7.54, "adiabatic electron affinity": 0.94}}, {"species": "NH2", "name": "amino radical", "spins": {"NH2": "doublet", "NH2⁺": "triplet", "NH2⁻": "singlet"}, "in_ωB97M-V_eV": {"adiabatic ionisation energy": 11.11, "adiabatic electron affinity": 0.67}}], "thresholds": [{"bond dissociation energy at 0 K": "MoO(NH2)2 → MoO(NH2) + NH2", "eV": {"ωB97M-V": 3.7, "PBE0-D3(BJ)": 3.43, "r²SCAN-D4": 3.41, "B2GP-PLYP-D3(BJ)": 3.73, "CCSD(T)": 3.73}, "agreement": "They agree on its sign, and span 0.32 eV (9% of ωB97M-V's).", "of_which_eV": {"zero-point": -0.2, "spin–orbit": 0.01}}, {"dissociative ionisation": "e⁻ + MoO(NH2)2 → MoO(NH2)⁺ + NH2 + 2 e⁻", "eV": {"ωB97M-V": 11.24, "PBE0-D3(BJ)": 11.07, "r²SCAN-D4": 11.14, "B2GP-PLYP-D3(BJ)": 11.25, "CCSD(T)": 11.39}, "agreement": "They agree on its sign, and span 0.32 eV (3% of ωB97M-V's).", "of_which_eV": {"zero-point": -0.19, "spin–orbit": 0.01}, "dissociation_energy_of_MoO(NH2)2⁺_into_these_in_ωB97M-V_eV": 4.11}, {"dissociative ionisation": "e⁻ + MoO(NH2)2 → MoO(NH2) + NH2⁺ + 2 e⁻", "eV": {"ωB97M-V": 14.81, "PBE0-D3(BJ)": 14.53, "r²SCAN-D4": 14.5, "B2GP-PLYP-D3(BJ)": 14.81, "CCSD(T)": 14.86}, "agreement": "They agree on its sign, and span 0.36 eV (2% of ωB97M-V's).", "of_which_eV": {"zero-point": -0.26, "spin–orbit": 0.01}, "dissociation_energy_of_MoO(NH2)2⁺_into_these_in_ωB97M-V_eV": 7.67}, {"dissociative attachment": "e⁻ + MoO(NH2)2 → MoO(NH2)⁻ + NH2", "eV": {"ωB97M-V": 2.76, "PBE0-D3(BJ)": 2.72, "r²SCAN-D4": 2.76, "B2GP-PLYP-D3(BJ)": 2.91, "CCSD(T)": 2.78}, "agreement": "They agree on its sign, and span 0.19 eV (7% of ωB97M-V's).", "of_which_eV": {"zero-point": -0.24, "spin–orbit": 0.01}, "dissociation_energy_of_MoO(NH2)2⁻_into_these_in_ωB97M-V_eV": 3.67}, {"dissociative attachment": "e⁻ + MoO(NH2)2 → MoO(NH2) + NH2⁻", "eV": {"ωB97M-V": 3.03, "PBE0-D3(BJ)": 2.89, "r²SCAN-D4": 2.88, "B2GP-PLYP-D3(BJ)": 3.08, "CCSD(T)": 3.01}, "agreement": "They agree on its sign, and span 0.20 eV (7% of ωB97M-V's).", "of_which_eV": {"zero-point": -0.21, "spin–orbit": 0.01}, "dissociation_energy_of_MoO(NH2)2⁻_into_these_in_ωB97M-V_eV": 3.94}, {"ion pair": "e⁻ + MoO(NH2)2 → MoO(NH2)⁺ + NH2⁻ + e⁻", "eV": {"ωB97M-V": 10.57, "PBE0-D3(BJ)": 10.53, "r²SCAN-D4": 10.6, "B2GP-PLYP-D3(BJ)": 10.61, "CCSD(T)": 10.67}, "agreement": "They agree on its sign, and span 0.14 eV (1% of ωB97M-V's).", "of_which_eV": {"zero-point": -0.2, "spin–orbit": 0.01}}]}], "notes": ["In ωB97M-V the lowest dissociative ionisation here is e⁻ + MoO(NH2)2 → MoO(NH2)⁺ + NH2 + 2 e⁻, at 11.24 eV. It's the lowest in the other methods too.", "In ωB97M-V the lowest dissociative attachment here is e⁻ + MoO(NH2)2 → MoO(NH2)⁻ + NH2, at 2.76 eV. It's the lowest in the other methods too."]}, "structures": [{"species": "MoO(NH2)2", "spin": "singlet", "spins_relaxed": ["singlet", "triplet"], "electronic_energies_of_other_low_spins_over_this_one_eV": {"triplet": {"ωB97M-V": 0.07, "PBE0-D3(BJ)": -0.11, "r²SCAN-D4": -0.09, "B2GP-PLYP-D3(BJ)": 0.09}}, "starts_relaxed": {"by the learned potential": 66, "by DFT": 10}, "in_ωB97X-D3(BJ)": {"parts": [{"part": "Mo", "count": 1, "Hirshfeld_charge_e": 0.56}, {"part": "O", "count": 1, "distances_Å": {"Mo–O": 1.651}, "Hirshfeld_charge_e": -0.36}, {"part": "NH2", "count": 2, "distances_Å": {"Mo–N": 1.927}, "Hirshfeld_charge_e": -0.1}], "angles_degrees": {"N–Mo–N": [126], "N–Mo–O": [117]}, "zero_point_energy_eV": 1.47, "harmonic_wavenumbers_cm⁻¹": "144 169 256 394 415 535 553 556 590 688 731 1099 1555 1560 3571 3574 3664 3664", "atoms_Å": "Mo 0.000 0.000 0.000; O 0.226 1.226 1.081; N 0.649 0.279 -1.793; H 0.609 -0.340 -2.590; H 1.109 1.141 -2.057; N -0.890 -1.586 0.638; H -1.206 -1.664 1.597; H -1.119 -2.433 0.137"}}, {"species": "MoO(NH2)2⁺", "spin": "doublet", "⟨S²⟩_in_ωB97M-V": 0.76, "starts_relaxed": {"by the learned potential": 26, "by DFT": 7}, "in_ωB97X-D3(BJ)": {"parts": [{"part": "Mo", "count": 1, "Hirshfeld_charge_e": 1.04, "Hirshfeld_spin": 1.01}, {"part": "O", "count": 1, "distances_Å": {"Mo–O": 1.63}, "Hirshfeld_charge_e": -0.23, "Hirshfeld_spin": -0.01}, {"part": "NH2", "count": 2, "distances_Å": {"Mo–N": 1.884}, "Hirshfeld_charge_e": 0.1, "Hirshfeld_spin": 0.0}], "angles_degrees": {"N–Mo–N": [126], "N–Mo–O": [117]}, "zero_point_energy_eV": 1.503, "harmonic_wavenumbers_cm⁻¹": "70 191 270 487 524 586 633 718 745 758 808 1147 1555 1562 3500 3509 3593 3594", "atoms_Å": "Mo 0.000 0.000 0.000; O 0.228 1.207 1.072; N 0.642 0.281 -1.749; H 0.589 -0.371 -2.529; H 1.109 1.136 -2.043; N -0.874 -1.547 0.627; H -1.199 -1.658 1.585; H -1.096 -2.381 0.087"}}, {"species": "MoO(NH2)2⁻", "spin": "doublet", "⟨S²⟩_in_ωB97M-V": 0.76, "spins_relaxed": ["doublet", "quartet"], "electronic_energies_of_other_low_spins_over_this_one_eV": {"quartet": {"ωB97M-V": 0.35, "PBE0-D3(BJ)": 0.19, "r²SCAN-D4": 0.21, "B2GP-PLYP-D3(BJ)": 0.45}}, "starts_relaxed": {"by the learned potential": 52, "by DFT": 14}, "in_ωB97X-D3(BJ)": {"parts": [{"part": "Mo", "count": 1, "Hirshfeld_charge_e": 0.2, "Hirshfeld_spin": 0.94}, {"part": "O", "count": 1, "distances_Å": {"Mo–O": 1.694}, "Hirshfeld_charge_e": -0.51, "Hirshfeld_spin": -0.03}, {"part": "NH2", "count": 2, "distances_Å": {"Mo–N": 2.019}, "Hirshfeld_charge_e": -0.35, "Hirshfeld_spin": 0.04}], "angles_degrees": {"N–Mo–N": [118], "N–Mo–O": [121]}, "zero_point_energy_eV": 1.363, "harmonic_wavenumbers_cm⁻¹": "75 129 188 205 219 257 282 517 538 572 602 990 1523 1525 3550 3550 3634 3638", "atoms_Å": "Mo 0.000 0.000 0.000; O 0.237 1.264 1.103; N 0.495 0.216 -1.945; H -0.167 0.520 -2.647; H 1.425 0.515 -2.207; N -0.793 -1.761 0.590; H -1.665 -1.788 1.101; H -0.223 -2.555 0.853"}}], "notes_on_the_results": {"doubts": ["CCSD(T) is unsure, since its triples move it by 0.91 eV for e⁻ + MoO(NH2)2 → Mo(NH2)2 + O⁺ + 2 e⁻ (and over 0.6 eV for 4 more thresholds).", "The methods disagree on the spin of MoO(NH2)2: the triplet is lower in PBE0-D3(BJ) and r²SCAN-D4, by up to 0.11 eV. The relaxed MoO(NH2)2 is taken as the singlet in every method.", "In the reference determinant of B2GP-PLYP-D3(BJ), Mo(NH2)2⁻ is a mixture of spins (⟨S²⟩ is 4.19, against 3.75 for a pure quartet), which makes B2GP-PLYP-D3(BJ) less sure.", "In the reference determinant of B2GP-PLYP-D3(BJ), MoO(NH2)⁻ is a mixture of spins (⟨S²⟩ is 2.26, against 2.00 for a pure triplet), which makes B2GP-PLYP-D3(BJ) less sure."]}, "run_times": ["search over shapes, conformers and spins, with the learned potential OrbMol-v2, 3 runs (5 to 8 atoms): 16 to 43 s each on 4 vCPUs (AMD EPYC).", "ωB97X-D3(BJ) relaxations of a neutral species, with its vibrations, and its single points in four functionals and with spin–orbit coupling, and its ions at that structure, its Hartree–Fock orbitals and its dipole in small fields, in PySCF, 5 runs (1 to 8 atoms): 36 to 1,489 s each on 4 vCPUs (AMD EPYC, Intel Xeon).", "CCSD(T) in a quadruple-zeta basis, in PySCF, 6 runs (8 atoms): 138 to 758 s each on 16 vCPUs (AMD EPYC).", "search over the ions' shapes, conformers and spins, with the learned potential OrbMol-v2, 4 runs (3 to 8 atoms): 16 to 43 s each on 4 vCPUs (AMD EPYC, Intel Xeon).", "ωB97X-D3(BJ) relaxations of a cation, with its vibrations, and its single points in four functionals and with spin–orbit coupling, in PySCF, 5 runs (1 to 8 atoms): 7 to 688 s each on 4 vCPUs (AMD EPYC, Intel Xeon).", "ωB97X-D3(BJ) relaxations of an anion, with its vibrations, and its single points in four functionals and with spin–orbit coupling, in PySCF, 5 runs (1 to 8 atoms): 10 to 1,570 s each on 4 vCPUs (AMD EPYC).", "CCSD(T) in a quadruple-zeta basis, in PySCF, 12 runs (5 to 7 atoms): 153 to 548 s each on 8 vCPUs (AMD EPYC, Intel Xeon).", "CCSD(T) in a quadruple-zeta basis, in PySCF, 6 runs (1 to 3 atoms): 5 to 10 s each on 4 vCPUs (AMD EPYC).", "a repeat of a neutral's Hartree–Fock orbitals, in PySCF (8 atoms): 10 s on 16 vCPUs (Intel Xeon)."]}